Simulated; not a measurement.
{"formula": "MgHfCo2", "space_group": "Fm-3m", "property": "plasma frequency and Fermi velocity", "method": {"name": "r²SCAN", "program": "The DFT code and BoltzTraP2 26.3.1", "known_error": "In our tests on 28 metals, its plasma frequencies missed the measured ones by 13% in the median and were mostly too high, most of all in the magnets Fe and FeSn, at 1.7 and 2.6 times the measured."}, "notes": ["BoltzTraP2 interpolated the bands from 168 irreducible k-points. The sums over the Fermi surface are at 300 K, without spin–orbit coupling, averaged over magnetic domains. The plasma frequency is Drude's, unscreened. All electrons are taken to have one mean free path λ, which isn't calculated. Correlations that make electrons heavier are left out.", "These are the figures of the magnetic order that is given, and can change much with that order.", "The remaining notes are on the crystal's structure and ground state.", "r²SCAN puts the magnetic metals Cr, Fe and Co too low in energy beside many of their compounds, so one that has been made can seem unstable, most of all where that element is among its competing phases.", "r²SCAN can give a metal moments that are too large, or that the real one lacks, and can choose the wrong order."], "caution": "The crystal's structure or ground state is in some doubt; see the notes after the results.", "values": {"plasma_frequency_eV": 3.01, "rms_fermi_velocity_1e5_m_per_s": 3.66, "resistivity_times_mean_free_path_1e-16_ohm_m2": 21.2}, "structure": {"cell": {"a": 6.162}, "sites": [["Mg", "4a", 0, 0, 0], ["Hf", "4b", 0.5, 0.5, 0.5], ["Co", "8c", 0.25, 0.25, 0.25]], "relaxed_in": "r²SCAN", "starting_structure": "a calculated one from the Alexandria database"}, "ground_state": {"method": "r²SCAN", "program": "dft", "energy_above_hull_meV_per_atom": 78, "magnetic_order": "antiferromagnetic"}, "notes_on_the_results": {"notes": ["On their own k-mesh, these sums have 0.38 states per eV and atom at the Fermi level.", "The remaining notes are on the crystal's structure and ground state.", "In its magnetic order, a distortion strains the crystal by up to 1.7%, which is averaged out in the structure that is given."]}, "run_times": {"this_property": ["r²SCAN single point with band energies, 3 runs (8 atoms, 720 k-points, spin-polarised): from 14 s (bands at 75 k-points) to 42 s (bands at 320 k-points) on 16 vCPUs, summing to 78 s.", "BoltzTraP2, band interpolation and Boltzmann transport, 2 runs (8 atoms, 10 bands): 5 s (75 irreducible k-points) and 5 s (168 irreducible k-points) on 4 vCPUs (AMD EPYC).", "Together these used 21 vCPU-minutes."]}}